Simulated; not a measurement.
{"formula": "Na3WN3", "space_group": "Cc", "property": "band gap under pressure", "method": {"name": "r²SCAN, from cells of slightly less and more volume with the shape and atoms relaxed, at 0 K", "program": "dft", "known_error": "In our tests of r²SCAN on nine mostly stiff crystals without moments, the gap's dE/d ln V was on average 1.0 eV from the measured one and its dE/dP 7 meV per GPa, though a soft crystal's error per GPa can be many times that."}, "notes": ["The slopes leave out spin–orbit coupling, which can change them.", "The remaining notes are on the crystal's structure and ground state.", "The gap in r²SCAN is typically 20 to 30% too narrow, by our tests."], "values": {"gap_slope_with_pressure_meV_per_GPa": 39.1, "gap_slope_with_log_volume_eV": -2.25, "least_direct_gap_slope_with_log_volume_eV": -2.25, "hydrostatic_bulk_modulus_GPa": 57.7}, "structure": {"cell": {"a": 13.655, "b": 11.001, "c": 6.361, "beta": 117.06}, "sites": [["Na", "4a", 0, 0.0219, 0], ["Na", "4a", 0.0185, 0.4859, 0.4373], ["Na", "4a", 0.1322, 0.2894, 0.8983], ["Na", "4a", 0.2524, 0.0359, 0.9682], ["Na", "4a", 0.2607, 0.4822, 0.6758], ["Na", "4a", 0.3719, 0.2354, 0.3972], ["W", "4a", 0.1368, 0.2375, 0.3721], ["W", "4a", 0.3891, 0.2598, 0.9407], ["N", "4a", 0.1416, 0.392, 0.2753], ["N", "4a", 0.1748, 0.1337, 0.1984], ["N", "4a", 0.2423, 0.2225, 0.6985], ["N", "4a", 0.3806, 0.3892, 0.1085], ["N", "4a", 0.4372, 0.1301, 0.138], ["N", "4a", 0.4879, 0.3026, 0.8121]], "relaxed_in": "r²SCAN", "starting_structure": "a measured one from the Crystallography Open Database"}, "ground_state": {"method": "r²SCAN", "program": "dft", "energy_above_hull_meV_per_atom": 0, "band_gap_eV": 2.18, "band_gap_with_spin_orbit_eV": 2.15, "magnetic_order": "none"}, "notes_on_the_results": {"notes": ["With 2% less and more volume (steps of 0.02 in ln V), and the shape and atoms relaxed, the pressure changes by +1.20 and −1.11 GPa, which is a bulk modulus of 57.7 GPa. Each 1% of volume changes a by 0.33%, b by 0.38% and c by 0.29%, and the angles too.", "The r²SCAN gap changes by +44 meV when squeezed and by −46 meV when stretched, so dE/d ln V is −2.25 eV and dE/dP is 39.1 meV per GPa.", "The gap stays direct, so the least direct gap has nearly the same slope."]}, "run_times": {"this_property": ["r²SCAN relaxation in a fixed cell, 9 runs (28 atoms, 96 k-points): from 38 s (3 steps) to 83 s (5 steps) on 16 vCPUs (AMD EPYC), summing to 7.9 min.", "r²SCAN single point with band energies, 3 runs (28 atoms, 24 k-points, bands at 50 k-points): 16 to 25 s each on 16 vCPUs (AMD EPYC), summing to 58 s.", "Together these used 2.4 vCPU-hours."]}}